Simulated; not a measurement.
{"material": "Nb₃Sn on CdS(10-10)", "family": "metallic compounds on III–V and II–VI semiconductors", "design": {"semiconductor": "CdS", "face": "(10-10)", "contact": "Nb3Sn"}, "name": "Nb₃Sn on CdS(10-10)", "semiconductor": "CdS", "semiconductor_face": "(10-10)", "contact": "Nb3Sn", "contact_structure": "relaxed from COD 1523423", "contact_space_group": "Pm-3n", "spin": "none, so any magnetic order is left out", "terminating_element": null, "segregated_element": null, "method": "Periodic cells of alternating semiconductor and contact, each with two interfaces and its own orientation of the contact, which takes the strain. The learned potential PET-MAD chose each cell's endings and arrangement. Our DFT code then relaxed all but the semiconductor's middle in r²SCAN (PAW, 480 eV). A barrier joins r²SCAN's Fermi level to the bulk's HSE06 band edges through the electrostatic potential in that middle, with spin–orbit coupling in the valence edge. It and the interface energy are means of the cell's two interfaces. The interface energy is against the bulk semiconductor and the strained contact, whose strain energy is the learned potential's, at the chemical potentials given, which are in the middle of any range that is left free, and against the pure element for any added atoms. That with no reservoir has each cell at the potentials that favour it least, of those that the two crystals allow. A relaxation has settled once its forces are under 0.12 eV/Å and the next step promises under 0.03 eV, or once they are under 0.35 eV/Å and two steps have gained under 0.03 eV.", "check_against_measurements": {"summary": "This method failed its comparison with measurements on such contacts. Against 47 published barriers of cleanly laid contacts on III–V crystals, nearly all pure metals and two on an antimony-covered face, it was 0.30 eV off (root mean square), and 0.19 eV too low on average. The difference between two contacts on one crystal was 0.22 eV off, which is worse than the 0.17 eV of predicting none, though the difference between two semiconductors under one metal did beat that. These compounds, the ordered alloys and interface energies are unchecked. So these values are this method's, and aren't known to be a real contact's.", "properties": {}}, "notes": ["with one cell, the barrier is that of the arrangement found, and another search could give a different one", "every interface is clean and at 0 K; the search lets the outer 3 to 4 Å of each crystal mix, which for a reactive metal can take up most or all of the contact, as that may be only 11 Å thick", "the search is short and can miss the lowest arrangement, and the barriers have no image lowering or band bending", "the k-mesh is shifted to leave out the zone's centre, so states at a band's very edge aren't sampled; a negative barrier means that the Fermi level lies in the band, and its size is rough", "VASP supplied the band edges' small steps from the k-mesh to the true extrema, and the spin–orbit shift", "the comparison with measurements above has no II–VI crystal; in a separate one, electron barriers on ZnS, ZnTe and CdTe were nearly 0.4 eV too low"], "caution": "Some of these results are doubtful; see the notes after them.", "electron_barrier_eV": 0.36, "hole_barrier_eV": 1.81, "hse06_band_gap_eV": 2.16, "interface_energy_J_per_m2": 0.54, "interface_energy_with_no_reservoir_J_per_m2": 0.98, "values_are": "means over the cells", "cells_without_a_result": 0, "barrier_standard_error_eV": 0.16, "barrier_standard_error_is": "from the difference between a cell's two interfaces", "chemical_potentials_against_the_elements_eV": {"Cd": -0.81, "S": -0.81, "Nb": -0.17, "Sn": -0.51}, "cells": [{"contact_face": "(100)", "contact_strains_percent": [6.7, -5.8], "area_angstrom2": 113.1, "formula": "Cd51Nb60S58Sn21", "electron_barrier_eV": 0.36, "hole_barrier_eV": 1.81, "interface_energy_J_per_m2": 0.54, "rough_electron_barriers_at_the_semiconductors_upper_and_lower_faces_from_the_field_in_its_middle_eV": [0.52, 0.2], "depth_of_the_deepest_atom_whose_bonding_differs_from_the_bulks_angstrom": 3.5, "k_mesh": [4, 2, 1], "largest_force_eV_per_angstrom": 0.054, "relaxation_settled": true, "thickest_mixed_layer_angstrom": 0.8, "contact_atoms": 81, "contact_atoms_over_3.6_angstrom_from_the_semiconductors": 50, "structure_from_the_learned_potential": {"lattice_angstrom": [[4.17, 6.778, 0.0], [-12.511, 6.778, 0.0], [-2.495, 5.875, 37.461]], "species": ["Nb", "Nb", "Nb", "Nb", "Nb", "Nb", "Nb", "Nb", "Nb", "Nb", "Nb", "Nb", "Sn", "Sn", "Sn", "Sn", "Nb", "Nb", "Nb", "Nb", "S", "S", "S", "S", "Cd", "Cd", "Sn", "S", "S", "S", "Cd", "S", "Cd", "Cd", "S", "Cd", "Cd", "Cd", "Cd", "S", "S", "S", "S", "Cd", "Cd", "S", "Cd", "S", "Cd", "S", "Cd", "S", "Cd", "S", "Cd", "S", "Cd", "S", "Cd", "S", "Cd", "S", "Cd", "S", "Cd", "S", "Cd", "S", "Cd", "S", "Cd", "S", "Cd", "S", "Cd", "S", "Cd", "S", "Cd", "S", "Cd", "S", "Cd", "S", "Cd", "S", "Cd", "S", "Cd", "S", "Cd", "S", "Cd", "S", "Cd", "S", "Cd", "S", "Cd", "S", "Cd", "S", "Cd", "S", "Cd", "S", "Cd", "S", "Cd", "S", "S", "Cd", "S", "S", "Cd", "Cd", "Cd", "Cd", "S", "S", "Cd", "S", "S", "S", "S", "S", "Cd", "Cd", "S", "S", "Nb", "Nb", "Nb", "Nb", "Nb", "Sn", "Sn", "Nb", "Sn", "Nb", "Nb", "Sn", "Nb", "Nb", "Nb", "Nb", "Sn", "Nb", "Sn", "Nb", "Nb", "Nb", "Nb", "Sn", "Sn", "Nb", "Nb", "Nb", "Nb", "Nb", "Nb", "Nb", "Sn", "Sn", "Sn", "Sn", "Nb", "Nb", "Nb", "Nb", "Nb", "Nb", "Nb", "Nb", "Nb", "Nb", "Nb", "Nb", "Nb", "Nb", "Nb", "Nb", "Nb", "Nb", "Nb", "Nb", "Sn", "Sn", "Sn", "Sn"], "cartesian_positions_angstrom": [[-3.63, 3.415, -15.191], [-9.818, 6.794, -15.179], [1.64, 5.16, -15.115], [-4.65, 8.493, -15.09], [-9.043, 9.914, -14.097], [-0.192, 7.164, -14.116], [-1.756, 1.405, -14.052], [-2.889, 6.443, -14.066], [-5.452, 5.432, -14.019], [-6.377, 10.504, -13.996], [-8.124, 4.78, -13.929], [0.927, 2.129, -13.901], [-7.232, 7.696, -13.905], [-8.205, 12.747, -13.822], [-0.984, 4.299, -13.796], [-2.078, 9.334, -13.753], [-3.59, 3.381, -12.56], [-9.87, 7.296, -12.508], [1.64, 5.283, -12.347], [-4.6, 8.203, -12.175], [1.001, 7.73, -12.04], [-4.138, 5.74, -11.975], [-10.05, 9.742, -11.912], [-5.187, 10.6, -11.848], [-1.517, 6.733, -11.478], [-7.266, 5.912, -11.411], [-0.42, 1.559, -11.316], [3.293, 5.931, -10.462], [0.051, 5.076, -10.369], [-6.348, 7.93, -10.338], [-6.971, 11.469, -10.164], [-9.896, 7.011, -10.068], [-5.235, 3.312, -10.118], [-2.201, 3.586, -9.988], [-2.878, 8.269, -10.073], [1.336, 2.631, -9.431], [-6.059, 6.957, -8.021], [1.969, 6.369, -8.134], [-2.149, 6.944, -7.872], [-6.274, 10.89, -7.799], [-6.139, 4.382, -7.937], [-2.128, 4.377, -7.616], [2.085, 3.908, -7.496], [-10.425, 6.628, -7.447], [-4.216, 3.361, -6.586], [0.082, 7.575, -6.802], [-0.174, 3.234, -6.489], [-0.17, 0.694, -6.72], [-4.019, 10.282, -6.685], [-4.156, 7.741, -6.556], [-8.213, 9.968, -6.492], [-8.217, 7.461, -6.636], [0.0, 6.781, -4.214], [0.0, 4.226, -4.214], [0.0, 0.003, -4.214], [-8.341, 11.004, -4.214], [-4.17, 6.781, -4.214], [-4.17, 4.226, -4.214], [-8.341, 6.781, -4.214], [-4.17, 11.004, -4.214], [-2.085, 3.392, -3.01], [2.085, 7.615, -3.01], [2.085, 3.392, -3.01], [-10.426, 7.615, -3.01], [-6.256, 3.392, -3.01], [-2.085, 7.615, -3.01], [-6.256, 10.169, -3.01], [-6.256, 7.615, -3.01], [2.085, 6.781, -0.602], [2.085, 4.226, -0.602], [-10.426, 6.781, -0.602], [-6.256, 11.004, -0.602], [-2.085, 6.781, -0.602], [-2.085, 4.226, -0.602], [-6.256, 6.781, -0.602], [-6.256, 4.226, -0.602], [0.0, 3.392, 0.602], [0.0, 0.837, 0.602], [-8.341, 10.169, 0.602], [-8.341, 7.615, 0.602], [-4.17, 3.392, 0.602], [0.0, 7.615, 0.602], [-4.17, 10.169, 0.602], [-4.17, 7.615, 0.602], [0.0, 0.003, 3.01], [-8.341, 11.004, 3.01], [-8.341, 6.781, 3.01], [-4.17, 11.004, 3.01], [0.0, 6.781, 3.01], [0.0, 4.226, 3.01], [-4.17, 6.781, 3.01], [-4.17, 4.226, 3.01], [2.085, 3.392, 4.214], [-10.426, 7.615, 4.214], [-6.256, 10.169, 4.214], [-6.256, 7.615, 4.214], [-2.085, 3.392, 4.214], [2.085, 7.615, 4.214], [-6.256, 3.392, 4.214], [-2.085, 7.615, 4.214], [-10.412, 6.773, 6.622], [-6.298, 11.001, 6.622], [-6.269, 6.778, 6.623], [-6.224, 4.232, 6.651], [1.918, 6.749, 6.586], [2.034, 4.165, 6.728], [-1.893, 6.697, 6.521], [-1.935, 4.145, 6.61], [-4.109, 3.12, 7.567], [-4.105, 7.754, 7.448], [-0.053, 0.842, 7.692], [-8.355, 10.149, 7.818], [-0.028, 7.441, 7.986], [-8.338, 7.616, 7.936], [-4.141, 10.259, 7.882], [0.003, 3.395, 8.17], [-3.427, 6.425, 9.407], [3.707, 6.33, 9.711], [-3.294, 4.043, 9.778], [-5.177, 11.344, 9.97], [-8.39, 6.902, 10.335], [-8.817, 10.738, 10.6], [0.418, 3.794, 10.794], [-5.779, 6.543, 10.879], [-2.99, 8.342, 10.984], [-1.733, 1.536, 11.099], [-5.978, 9.434, 11.321], [-5.154, 3.801, 11.374], [-11.239, 6.715, 11.698], [-0.141, 6.886, 11.811], [1.983, 3.814, 12.625], [-9.489, 5.474, 12.802], [-0.593, 2.88, 12.823], [-7.864, 11.352, 12.876], [-4.34, 7.307, 12.929], [-2.548, 5.006, 12.96], [-8.667, 8.457, 12.957], [-3.264, 2.07, 13.031], [2.724, 6.611, 13.008], [-6.836, 6.251, 13.055], [-1.73, 8.03, 13.106], [-3.499, 10.252, 13.168], [-11.303, 7.622, 14.007], [0.108, 5.879, 14.061], [-6.083, 9.288, 14.184], [-5.073, 4.217, 14.255], [0.714, 3.365, 15.431], [-1.587, 1.277, 15.479], [-6.603, 11.88, 15.502], [-8.523, 7.164, 15.557], [-2.643, 6.348, 15.566], [-2.22, 3.75, 15.573], [-8.873, 9.772, 15.561], [-5.561, 6.771, 15.614], [-0.347, 8.419, 15.627], [2.975, 5.415, 15.591], [-3.3, 8.835, 15.657], [-7.858, 4.727, 15.718], [-11.311, 7.629, 16.881], [-6.106, 9.32, 16.932], [-5.054, 4.212, 16.952], [0.163, 5.854, 16.883], [-8.714, 8.454, 18.244], [-3.488, 10.14, 18.303], [-2.429, 5.065, 18.239], [2.766, 6.759, 18.208], [-9.536, 5.564, 18.202], [-4.293, 7.247, 18.237], [-3.238, 2.172, 18.224], [1.941, 3.856, 18.171], [-6.857, 6.275, 18.24], [-1.616, 7.952, 18.238], [-0.563, 2.876, 18.17], [-7.896, 11.352, 18.188], [-11.319, 7.599, 19.514], [-6.11, 9.298, 19.529], [-5.034, 4.222, 19.535], [0.171, 5.903, 19.52], [-8.925, 9.736, 20.941], [-7.886, 4.665, 20.926], [-2.621, 6.364, 20.937], [-1.584, 1.296, 20.86], [-8.513, 7.162, 20.925], [-3.27, 8.856, 20.941], [-2.214, 3.784, 20.895], [2.935, 5.446, 20.904], [-6.653, 11.842, 20.826], [-5.557, 6.759, 20.823], [-0.355, 8.453, 20.855], [0.693, 3.347, 20.84]]}, "structure_relaxed_in_r2scan": {"lattice_angstrom": [[4.17, 6.778, 0.0], [-12.511, 6.778, 0.0], [-2.668, 5.942, 37.585]], "species": ["Nb", "Nb", "Nb", "Nb", "Nb", "Nb", "Nb", "Nb", "Nb", "Nb", "Nb", "Nb", "Sn", "Sn", "Sn", "Sn", "Nb", "Nb", "Nb", "Nb", "S", "S", "S", "S", "Cd", "Cd", "Sn", "S", "S", "S", "Cd", "S", "Cd", "Cd", "S", "Cd", "Cd", "Cd", "Cd", "S", "S", "S", "S", "Cd", "Cd", "S", "Cd", "S", "Cd", "S", "Cd", "S", "Cd", "S", "Cd", "S", "Cd", "S", "Cd", "S", "Cd", "S", "Cd", "S", "Cd", "S", "Cd", "S", "Cd", "S", "Cd", "S", "Cd", "S", "Cd", "S", "Cd", "S", "Cd", "S", "Cd", "S", "Cd", "S", "Cd", "S", "Cd", "S", "Cd", "S", "Cd", "S", "Cd", "S", "Cd", "S", "Cd", "S", "Cd", "S", "Cd", "S", "Cd", "S", "Cd", "S", "Cd", "S", "Cd", "S", "S", "Cd", "S", "S", "Cd", "Cd", "Cd", "Cd", "S", "S", "Cd", "S", "S", "S", "S", "S", "Cd", "Cd", "S", "S", "Nb", "Nb", "Nb", "Nb", "Nb", "Sn", "Sn", "Nb", "Sn", "Nb", "Nb", "Sn", "Nb", "Nb", "Nb", "Nb", "Sn", "Nb", "Sn", "Nb", "Nb", "Nb", "Nb", "Sn", "Sn", "Nb", "Nb", "Nb", "Nb", "Nb", "Nb", "Nb", "Sn", "Sn", "Sn", "Sn", "Nb", "Nb", "Nb", "Nb", "Nb", "Nb", "Nb", "Nb", "Nb", "Nb", "Nb", "Nb", "Nb", "Nb", "Nb", "Nb", "Nb", "Nb", "Nb", "Nb", "Sn", "Sn", "Sn", "Sn"], "cartesian_positions_angstrom": [[-3.432, 3.39, -15.166], [-9.648, 6.756, -15.207], [1.784, 5.12, -15.139], [-4.471, 8.475, -15.164], [-8.861, 9.918, -14.126], [0.02, 7.17, -14.093], [-1.557, 1.406, -14.073], [-2.712, 6.43, -14.082], [-5.28, 5.384, -14.081], [-6.194, 10.491, -14.06], [-7.959, 4.758, -13.988], [1.114, 2.112, -13.934], [-7.036, 7.677, -14.008], [-8.056, 12.718, -13.961], [-0.808, 4.289, -13.791], [-1.913, 9.31, -13.844], [-3.495, 3.39, -12.557], [-9.545, 7.313, -12.521], [1.839, 5.306, -12.37], [-4.438, 8.171, -12.263], [1.331, 7.782, -12.038], [-3.968, 5.748, -12.038], [-9.958, 9.715, -11.95], [-5.026, 10.53, -11.908], [-1.374, 7.034, -11.497], [-7.025, 5.848, -11.458], [0.128, 1.128, -11.273], [3.445, 5.724, -10.376], [0.165, 5.327, -10.32], [-6.34, 7.995, -10.369], [-6.884, 11.012, -10.165], [-10.026, 6.812, -10.227], [-5.259, 3.327, -10.184], [-2.152, 3.846, -10.103], [-2.929, 8.294, -10.004], [0.971, 3.006, -9.478], [-6.078, 7.009, -8.049], [1.919, 6.358, -8.145], [-2.146, 6.957, -7.84], [-6.259, 10.955, -7.709], [-6.128, 4.42, -7.956], [-2.099, 4.383, -7.633], [2.054, 3.902, -7.469], [-10.468, 6.732, -7.585], [-4.204, 3.403, -6.618], [0.072, 7.611, -6.76], [-0.192, 3.199, -6.465], [-0.21, 0.676, -6.725], [-3.992, 10.299, -6.7], [-4.171, 7.755, -6.545], [-8.224, 9.971, -6.503], [-8.252, 7.467, -6.656], [0.0, 6.781, -4.214], [0.0, 4.226, -4.214], [0.0, 0.003, -4.214], [-8.341, 11.004, -4.214], [-4.17, 6.781, -4.214], [-4.17, 4.226, -4.214], [-8.341, 6.781, -4.214], [-4.17, 11.004, -4.214], [-2.085, 3.392, -3.01], [2.085, 7.615, -3.01], [2.085, 3.392, -3.01], [-10.426, 7.615, -3.01], [-6.256, 3.392, -3.01], [-2.085, 7.615, -3.01], [-6.256, 10.169, -3.01], [-6.256, 7.615, -3.01], [2.085, 6.781, -0.602], [2.085, 4.226, -0.602], [-10.426, 6.781, -0.602], [-6.256, 11.004, -0.602], [-2.085, 6.781, -0.602], [-2.085, 4.226, -0.602], [-6.256, 6.781, -0.602], [-6.256, 4.226, -0.602], [0.0, 3.392, 0.602], [0.0, 0.837, 0.602], [-8.341, 10.169, 0.602], [-8.341, 7.615, 0.602], [-4.17, 3.392, 0.602], [0.0, 7.615, 0.602], [-4.17, 10.169, 0.602], [-4.17, 7.615, 0.602], [0.0, 0.003, 3.01], [-8.341, 11.004, 3.01], [-8.341, 6.781, 3.01], [-4.17, 11.004, 3.01], [0.0, 6.781, 3.01], [0.0, 4.226, 3.01], [-4.17, 6.781, 3.01], [-4.17, 4.226, 3.01], [2.085, 3.392, 4.214], [-10.426, 7.615, 4.214], [-6.256, 10.169, 4.214], [-6.256, 7.615, 4.214], [-2.085, 3.392, 4.214], [2.085, 7.615, 4.214], [-6.256, 3.392, 4.214], [-2.085, 7.615, 4.214], [-10.407, 6.785, 6.638], [-6.324, 11.016, 6.588], [-6.289, 6.776, 6.636], [-6.241, 4.233, 6.639], [1.937, 6.761, 6.602], [2.044, 4.18, 6.725], [-1.918, 6.686, 6.531], [-1.958, 4.139, 6.623], [-4.135, 3.124, 7.605], [-4.109, 7.709, 7.479], [-0.047, 0.863, 7.714], [-8.348, 10.167, 7.869], [-0.037, 7.432, 7.972], [-8.348, 7.631, 7.957], [-4.168, 10.226, 7.834], [0.009, 3.429, 8.173], [-3.43, 6.418, 9.493], [3.754, 6.34, 9.748], [-3.394, 4.017, 9.842], [-5.22, 11.327, 9.848], [-8.455, 6.872, 10.387], [-8.799, 10.76, 10.603], [0.426, 3.809, 10.784], [-5.807, 6.648, 10.892], [-2.983, 8.395, 11.015], [-1.706, 1.518, 11.16], [-5.875, 9.478, 11.347], [-5.307, 3.831, 11.389], [-11.212, 6.698, 11.766], [-0.114, 6.931, 11.863], [1.994, 3.854, 12.625], [-9.477, 5.529, 12.954], [-0.559, 2.907, 12.826], [-7.843, 11.352, 12.917], [-4.324, 7.345, 12.999], [-2.516, 5.015, 13.114], [-8.654, 8.49, 13.044], [-3.249, 2.109, 13.067], [2.767, 6.647, 13.108], [-6.783, 6.272, 13.096], [-1.736, 8.033, 13.163], [-3.494, 10.266, 13.288], [-11.289, 7.64, 14.067], [0.153, 5.917, 14.106], [-6.093, 9.309, 14.212], [-5.054, 4.263, 14.266], [0.738, 3.4, 15.478], [-1.562, 1.297, 15.556], [-6.575, 11.89, 15.593], [-8.51, 7.197, 15.638], [-2.592, 6.388, 15.682], [-2.21, 3.795, 15.698], [-8.826, 9.787, 15.665], [-5.534, 6.802, 15.678], [-0.318, 8.475, 15.686], [3.012, 5.447, 15.682], [-3.266, 8.884, 15.756], [-7.825, 4.729, 15.81], [-11.267, 7.66, 16.926], [-6.067, 9.346, 17.021], [-5.042, 4.253, 17.026], [0.169, 5.897, 16.919], [-8.683, 8.488, 18.333], [-3.461, 10.177, 18.404], [-2.409, 5.107, 18.331], [2.791, 6.799, 18.257], [-9.534, 5.587, 18.295], [-4.296, 7.279, 18.325], [-3.24, 2.205, 18.293], [1.949, 3.883, 18.229], [-6.819, 6.309, 18.32], [-1.576, 7.991, 18.322], [-0.534, 2.918, 18.237], [-7.86, 11.384, 18.256], [-11.298, 7.632, 19.594], [-6.078, 9.339, 19.634], [-5.0, 4.26, 19.639], [0.202, 5.961, 19.609], [-8.904, 9.774, 21.015], [-7.828, 4.723, 21.031], [-2.582, 6.427, 20.99], [-1.562, 1.305, 20.906], [-8.518, 7.188, 21.025], [-3.266, 8.901, 21.051], [-2.226, 3.821, 20.967], [2.956, 5.498, 20.932], [-6.63, 11.875, 20.914], [-5.538, 6.802, 20.929], [-0.331, 8.495, 20.947], [0.702, 3.394, 20.892]]}}], "notes_on_the_results": {"notes": ["in cell 1 the two interfaces together are rich in the semiconductor's anions, as the search could choose among a face's endings and add atoms; a real contact with fewer to draw on could have another barrier", "the search could add or remove atoms at the chemical potentials given, as if from a reservoir, and the interface energy includes what that gained; had the two crystals been their only source, with pure elements left over, the same cells would give 0.98 J/m², or less if those elements reacted in turn", "the calculated gap is 0.2 to 0.4 eV narrower than the measured one"]}, "run_times": ["structure search with the learned potential PET-MAD (190 atoms): 1,483 s on 16 vCPUs (AMD EPYC).", "r²SCAN relaxation in our DFT code (190 atoms): 1,214 s on 16 vCPUs (AMD EPYC).", "r²SCAN single point in our DFT code (190 atoms): 312 s on 60 vCPUs (AMD EPYC)."]}